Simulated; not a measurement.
{"formula": "Ga3AlN4", "space_group": "P-43m", "property": "self-trapping of a carrier as a small polaron", "of": {"carrier": "hole"}, "method": {"name": "r²SCAN supercell at one k-point, searched from several distortions in PBEsol, with the carrier's self-interaction avoided by taking its energy from an orbital of the distorted, neutral cell and its forces from a run with a twentieth of it", "program": "VASP 6.6.1, with our DFT code for the permittivities", "known_error": "In 34 cases in oxides and halides, of which only three were free holes, it agreed with measurement on whether a carrier traps itself."}, "notes": ["A starting distortion around a single atom was calculated for N, and for no other element.", "The remaining notes are on the crystal's structure and ground state.", "The gap in r²SCAN is typically 20 to 30% too narrow, by our tests."], "values": {"trapping_energy_eV": 0.0}, "structure": {"cell": {"a": 4.466}, "sites": [["Ga", "3c", 0, 0.5, 0.5], ["Al", "1a", 0, 0, 0], ["N", "4e", 0.2447, 0.2447, 0.2447]], "relaxed_in": "r²SCAN", "starting_structure": "a calculated one from the Open Quantum Materials Database"}, "ground_state": {"method": "r²SCAN", "program": "our DFT code", "energy_above_hull_meV_per_atom": 12, "magnetic_order": "none"}, "notes_on_the_results": {"notes": ["The supercell has 72 atoms, and its images lie 10.0 Å apart. In that cell, at one mean-value k-point, away from Γ, VASP relaxed one starting distortion with PBEsol, in which it never bound the hole, and then that one with r²SCAN. In r²SCAN, at that k-point, the undistorted cell's highest filled orbital is 79% on N and 21% on Ga, counting only what lies within spheres about the atoms.", "No self-trapped hole was found. From the likeliest starting structure it spread too far to count as localised in both functionals, even when the forces that it exerts on the atoms were artificially increased. So the trapping energy is given as 0. A large polaron, wider than the cell, isn't ruled out.", "The remaining notes are on the crystal's structure and ground state.", "Another structure of this formula, one from the Materials Project in space group Pm, lies 8 meV per atom below the crystal."]}, "run_times": {"this_property": ["Our DFT code, r²SCAN single point (8 atoms, 5×5×5 k-mesh): 5 s on 4 vCPUs (AMD EPYC).", "Our DFT code, r²SCAN DFPT Γ-point phonons, permittivity and Born charges with their ground state (8 atoms, 256 k-points, further k-points of its own for the field's response): 11 s on 16 vCPUs (AMD EPYC).", "pydefect, finite-size charge corrections, 2 runs: 2 s each on 4 vCPUs (AMD EPYC)."]}}